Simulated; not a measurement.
{"title": "A matched pair for the selective deposition of SiO₂: SiH(NMe₂)₃, with no inhibitor, on Ru(0001) and on SiO₂", "precursor": "SiH(NMe₂)₃ [tris(dimethylamino)silane]", "series": ["Selective deposition: SiH(NMe₂)₃ [tris(dimethylamino)silane], with no inhibitor, on two surfaces. The first is each member in turn, and the second is amorphous SiO₂ with 4.1 OH per nm²", "Selective deposition: each precursor, with no inhibitor, on two surfaces. The first is bare Ru(0001), and the second is amorphous SiO₂ with 4.1 OH per nm²"], "method": "Plane-wave PAW DFT, on periodic slabs. Learned potentials quenched any glass and proposed the poses and paths, and r²SCAN+rVV10 refined the lowest, so it gives the structures, bond lengths and charges. The other functionals' energies are single points on those structures, with hybrids only where the slab has a gap. A lower pose or path may exist, and only a few sorts of first reaction were searched.", "known_errors": "Such calculations failed our test of whether they predict a measured selectivity. A kinetic rule, which we fixed beforehand, turned their energies into a call of growth on one surface, on the other, or with no selectivity. It was right for 22 of 50 published cases (44%), where always saying “no selectivity” is right for 25. Of the 25 selective cases it got 6 and had 3 backwards, and it called 9 of the other 25 selective. Where all the functionals agreed it was right for 19 of 38. On 24 further cases it got 11, as does that same guess. This tests the slabs, the energies and that rule together, and says nothing of any one energy's accuracy. The simpler comparisons of rates that are given here weren't tested themselves, and neither they nor the methods' agreement should be read as a forecast of whether or where a film grows. Each surface is one small, ideal patch, which is taken to stay as it is. A rate is that of the most reactive site that was found, however scarce, so a face with few such sites can seem as reactive as one with many. Steps, grain boundaries, dirt, later reactions, the precursor's decomposition in the gas and the growth of nuclei are left out, so a ratio of first steps' rates isn't a film's selectivity. This method's transition states missed our check against measurements: r²SCAN+rVV10 put 18 of 19, mostly of small molecules on silicon and metals, lower against the gas than experiments do, and was off by 0.38 eV on average (76% of their mean size, or 3.7 decades in a rate at 250 °C), and rev-vdW-DF2 by 0.30 eV (59%). A second check judged r²SCAN+rVV10's mean errors by pass marks that we fixed beforehand. Its measurements are mostly of small molecules, and its desorptions mostly of weakly bound ones, near 200 K. The 55 free-energy barriers to desorption from metals were 22% off, mostly too high, which passes, but is no better than guessing one value for all (rev-vdW-DF2 was 30% off, mostly too low, and misses). Without Au and Ag r²SCAN+rVV10's error is 32%, which would miss. The 31 on bare oxides and graphite were 18% off, which passes (rev-vdW-DF2 was 29% off, and misses). The 20 prefactors of desorption were 1.5 decades off, mostly too high, which only just passes, but is no better than guessing one value for all. The 16 free-energy barriers to a first reaction on metals were 26% off, mostly too low, which misses (rev-vdW-DF2 was 26% off, mostly too low, and misses). The 14 free-energy barriers to a layer's decomposition on metals were 51% off, mostly too high, which misses, and is no better than guessing one value for all (rev-vdW-DF2 was 50% off, and misses). The worst was four times too high, in a perfect layer that left its fragments no free site, and 3 more layers gave no value. The 10 chances that a precursor reacts at a collision were 4.2 decades off, too high in 8, which misses, and is no better than guessing one value for all (rev-vdW-DF2 was 4.0 decades off, too high in 8, and misses). About half of those references are our estimates from the dose that saturates a face, whereas the calculation is for its best site. The 12 chances that H₂ or CH₄ reacts at a collision with a metal were 1.6 decades off, too high in 12, which passes (rev-vdW-DF2 was 1.0 decades off, too high in 10, and passes). The 43 full layers' densities were 27% off, which misses. On metals the outcome was right for 42 of 43 molecules that react on heating, and 18 of 27 that leave whole, which misses. Another 5 of its slowest cases hadn't ended. No rate was checked for a precursor of Mo, Ru or Hf, on a native oxide, or for any precursor on a layer. The SiO₂ slab isn't in its lowest form. The values here count from the slab as it was prepared, unless they say otherwise.", "definitions": "Energies are electronic ones, in eV, with no zero-point term. A binding energy, a top and a reaction energy count from the surface and the molecule apart, and are negative where they lie lower. A reaction's top is its highest saddle, or what stands in for one, and its products may lie higher still. Its barrier is that top above the whole molecule's bound state, as it's given. No barrier was searched between that state and the gas or a path's start, so the desorption barrier is taken as the binding's size. A reaction's values are those of the site where its path was followed, and its product may lie lower at another. A table of the fastest reaction's rates takes each method's own fastest at each temperature. A star marks what is bound to the surface, and ·H a molecule or ligand that has taken up a hydrogen.", "rates": {"about": "Rates are by transition-state theory, from each named method's energies on r²SCAN+rVV10's structures, with a value for each temperature. The spread is the range of the methods' logarithms. rev-vdW-DF2 and optB88-vdW are close kin, so their agreement shows little. Gases are ideal, with their translation, rigid rotation, symmetry number and spin. Calculated vibrations are r²SCAN+rVV10's harmonic ones, of the whole molecule and of the surface's light atoms that it engages. A small imaginary one counts as real, and any under 50 cm⁻¹ is raised to that. Estimated vibrations come from a rule of ours, which turns a gas's rigid motions into soft vibrations and is fitted to calculated ones, so their prefactors are only typical ones. On 919 calculated states, most of them outside that fit, it misses the free energy's thermal part by 12% on average (about 13-fold in a rate at 280 °C), and by far more with bulky ligands, so it's shifted to match a like calculated state where there is one. Every site is taken to cover 0.2 nm², to match the calculated one, to ignore its neighbours and to trap each molecule that strikes it while it's empty. Desorption follows from that by detailed balance. “At once” marks a constant over kT/h, about 10¹³ s⁻¹, where this theory fails and no spread is given. A reaction's rate is how fast an unreacted site is converted for good, if that were its only reaction. A product can fall back until its by-product leaves, or until a further step uses it up, which is assumed to take a second. Only the time that a site spends unreacted is counted, so a rate can exceed that step's. A reaction with no barrier, whose product lies below the bound molecule, is taken straight from the gas, with no wait as that molecule, so its rate is an upper limit. An H atom that splits off an arriving molecule on a metal is assumed not to return. The rate includes the wait for a molecule, so it can't exceed the collisions, and methods that all reach that limit may still differ on the barrier. Tunnelling, other conformers and a weakly bound molecule's free gliding are left out, so the spread isn't the whole error. These are single steps on an ideal face, and not rates of growth.", "celsius": [150, 250, 350], "pressures_Pa": {"precursor": 10}}, "surfaces": {"Ru(0001)": {"is": "bare Ru(0001)", "work_function_eV": {"r²SCAN+rVV10": 5.15}}, "SiO₂": {"is": "amorphous SiO₂ with 4.1 OH per nm²", "note": "This is one patch of 1.5 nm² of one glass, whose sites differ from each other and from other patches'. It has strained small rings, and hollows about 5 Å deep.", "slab's_band_edges_from_the_vacuum_eV": {"r²SCAN+rVV10": {"highest_filled": -8.15, "lowest_empty": -1.93}, "HSE06-D3(BJ)": {"highest_filled": -9.09, "lowest_empty": -1.75}}}}, "precursor_on_the_clean_surfaces": {"Ru(0001)": {"cell": "1.01 nm², 64 atoms before the gas, 3×3 k-points and 510 eV", "whole_molecule": {"held_by": "3 bonds between its N and the face's Ru", "shortest_distances_Å": {"its N to the face's Ru": 2.23}, "its_most_stretched_bond": "Si–N, by 5%", "bader_charge_of_the_bound_molecule_e": -0.01, "binding_energy_eV": {"r²SCAN+rVV10": -2.13, "rev-vdW-DF2": -1.63, "optB88-vdW": -1.58, "spread": "0.55 eV (26%)"}, "vibrations": "calculated", "desorption": {"log10_prefactor_per_second_at_250_C": 21.6, "log10_rate_constant_per_second": {"r²SCAN+rVV10": [-3.0, 1.7, 4.9], "rev-vdW-DF2": [3.0, 6.6, 9.0], "optB88-vdW": [3.5, 7.0, 9.3], "spread": [6.5, 5.3, 4.4]}}}, "fastest_reaction_by_r²SCAN+rVV10_at_250_C": {"equation": "SiH(NMe₂)₃ → Si(NMe₂)₃* + H*", "doubts": ["Some of these results are doubtful; see the notes after them."], "sort": "scission of its Si–H bond", "bader_charge_of_the_gas's_atoms_at_its_end_e": -0.11, "reaction_energy_eV": {"r²SCAN+rVV10": -3.76, "rev-vdW-DF2": -3.2, "optB88-vdW": -3.07, "spread": "0.69 eV (18%)"}, "vibrations": "calculated", "notes_on_the_results": {"doubts": ["No barrier was found on the path to its product, so its rate is an upper limit."]}}, "log10_rate_of_the_fastest_reaction_per_site_per_second": {"r²SCAN+rVV10": [4.3, 4.3, 4.2], "rev-vdW-DF2": [4.3, 4.3, 4.2], "optB88-vdW": [4.3, 4.3, 4.2], "spread": [0.0, 0.0, 0.0]}}, "SiO₂": {"cell": "1.45 nm², 101 atoms before the gas, 1×1 k-points and 540 eV", "whole_molecule": {"held_by": "2 hydrogen bonds between its N and the face's H", "shortest_distances_Å": {"its N to the face's H": 1.69}, "bader_charge_of_the_bound_molecule_e": 0.16, "binding_energy_eV": {"r²SCAN+rVV10": -1.26, "rev-vdW-DF2": -1.2, "optB88-vdW": -1.51, "HSE06-D3(BJ)": -1.34, "ωB97M-V": -1.24, "spread": "0.31 eV (25%)"}, "vibrations": "calculated", "desorption": {"log10_prefactor_per_second_at_250_C": 19.8, "log10_rate_constant_per_second": {"r²SCAN+rVV10": [6.1, 8.7, 10.5], "rev-vdW-DF2": [6.8, 9.3, 11.0], "optB88-vdW": [3.2, 6.4, 8.5], "HSE06-D3(BJ)": [5.2, 8.0, 9.9], "ωB97M-V": [6.4, 9.0, 10.7], "spread": [3.6, 2.9, 2.5]}}}, "fastest_reaction_by_r²SCAN+rVV10_at_250_C": {"equation": "O–H* + SiH(NMe₂)₃ → O–SiH(NMe₂)₂* + HNMe₂", "sort": "exchange of its NMe₂ with the face's O–H", "lengths_at_its_top_Å": {"O–H, parting": 1.69, "H–N, forming": 1.01, "Si–O, forming": 1.83}, "barrier_eV": {"r²SCAN+rVV10": 0.61, "rev-vdW-DF2": 0.65, "optB88-vdW": 0.68, "HSE06-D3(BJ)": 0.72, "ωB97M-V": 0.56, "spread": "0.16 eV (26%)"}, "top_eV": {"r²SCAN+rVV10": -0.66, "rev-vdW-DF2": -0.55, "optB88-vdW": -0.82, "HSE06-D3(BJ)": -0.62, "ωB97M-V": -0.67, "spread": "0.27 eV (41%)"}, "desorption_barrier_of_the_by_product_eV": {"r²SCAN+rVV10": 0.26, "rev-vdW-DF2": 0.21, "optB88-vdW": 0.32, "HSE06-D3(BJ)": 0.24, "ωB97M-V": 0.27, "spread": "0.11 eV (42%)"}, "vibrations": "calculated", "log10_prefactor_per_second_at_250_C": 12.4}, "log10_rate_of_the_fastest_reaction_per_site_per_second": {"r²SCAN+rVV10": [2.6, 1.5, 0.7], "rev-vdW-DF2": [1.4, 0.5, -0.1], "optB88-vdW": [3.4, 3.1, 2.1], "HSE06-D3(BJ)": [2.1, 1.1, 0.4], "ωB97M-V": [2.8, 1.7, 0.8], "spread": [2.0, 2.6, 2.2]}, "other_reactions": [{"equation": "O–H* + SiH(NMe₂)₃ → O–Si(NMe₂)₃* + H₂", "r²SCAN+rVV10": {"top_eV": 0.28, "the_same_with_the_product_settled_to_a_lower_form_which_the_rates_do_not_use_eV": -1.94}}]}}, "comparison": {"about": "These are calculated steps on ideal slabs, and no forecast of whether or where a film grows, even where the methods agree. A rule that we built on such steps called 22 of 50 published cases of selective deposition rightly (44%), where always saying “no selectivity” gets 25. What follows comes from the same states as the rates above. The precursor's uptake is how often an empty site gains it for at least a second. Where the bound molecule stays that long, every collision is assumed to count, less any that a calculated saddle before that state turns back. Otherwise it's the collisions times the chance of its likeliest reaction that leaves its central atom there. It has a range where a product can fall back or carry that atom off, or where the whole molecule, if it ignored its neighbours, would fill most sites but leaves within a second, as the further step that uses that state up takes a second or no time. Where r²SCAN+rVV10 has a by-product leave within that second, its calculated exit is the further step, and gives no range.", "log10_of_the_precursor's_uptake_on_Ru(0001)_over_that_on_SiO₂": {"r²SCAN+rVV10": [1.7, 2.8, 3.5], "rev-vdW-DF2": [2.9, 3.8, 4.4], "optB88-vdW": [0.2, 1.2, 2.2], "spread": [2.7, 2.6, 2.2]}, "at_250_C": "By r²SCAN+rVV10, on Ru(0001) the precursor is taken up by reacting (SiH(NMe₂)₃ → Si(NMe₂)₃* + H*), at about 10^4 s⁻¹. On Ru(0001) DFT didn't search for a barrier on the way to that path's start, so the rate may be too high. On SiO₂ the precursor is taken up by reacting (O–H* + SiH(NMe₂)₃ → O–SiH(NMe₂)₂* + HNMe₂), at about 10^1 s⁻¹. Its calculated uptake is at least tenfold faster on Ru(0001) by all 3 methods. It's over 1 s⁻¹ on both by all 3 methods."}, "run_times": {"about": "Measured hours of all the calculations that this pair draws on, most of which other records share. A card is a GPU.", "programs": ["dft", "dft", "PET-MAD-S 1.6.0", "simple-dftd3 1.7"], "r²SCAN+rVV10": {"core_hours": 233.48}, "rev-vdW-DF2": {"core_hours": 9.54}, "optB88-vdW": {"core_hours": 14.74}, "HSE06-D3(BJ)": {"core_hours": 0.07, "card_hours": 0.06}, "ωB97M-V": {"core_hours": 0.19, "card_hours": 0.11}, "searches, and other runs": {"core_hours": 86.64, "card_hours": 0.07}}}